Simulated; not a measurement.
{"formula": "SrPd4SnAs2", "space_group": "P4/mmm", "property": "orbital make-up of the electronic states", "method": {"name": "r²SCAN, with Löwdin's projections of the states", "program": "our DFT code", "known_error": "In our tests on 61 crystals, our DFT code and VASP agreed within 0.05 eV on a centre and 1 point on a share nine times in ten, but another choice of orbitals often changes a share by 10 to 60% of itself, and typically moves a centre by 0.1 eV, or by 0.3 for an early metal's d and 0.7 for a metal's p."}, "notes": ["Our DFT code projects the states on free atoms' orbitals, made orthogonal by Löwdin's method, and our own script averages over energy, so counts and shares are approximate.", "A shell's centre is the mean energy of the middle 80% of its filled states, over all its element's atoms, and its marks are the means around their 10% and 90% points. Its count includes its share of the bonds, so a formally empty shell has one too.", "Energies are from the Fermi level, and states are counted down to −12 eV, or −17 for Sn 5s, Sn 5p, As 4s and As 4p. A shell may have gaps between its marks, so its centre is a mean and needn't be a level. Weight in a distant band can pull a mark far out, and the centre too.", "Densities of states are of both spins, and are converged to about 5%, except beside narrow peaks and in dips. Those at the Fermi level are averaged over about 0.1 eV, so beside a steep edge they take in its tail.", "The rest of the states lies in shells that aren't named, such as most elements' outer s, or in no orbital, as between the atoms. Most metals' empty p shells aren't projected on, so their neighbours' counts and shares take in part of that weight.", "The empty d shell of Sr is projected on for the shares, and not for the counts.", "The d shell of Sr is wide enough to take in part of the neighbours' states, so its weight at the Fermi level can be too high.", "These states are calculated without spin–orbit coupling, which would split Sn 5p."], "structure": {"cell": {"a": 4.399, "c": 8.106}, "sites": [["Sr", "1a", 0, 0, 0], ["Pd", "4i", 0, 0.5, 0.3103], ["Sn", "1b", 0, 0, 0.5], ["As", "2h", 0.5, 0.5, 0.1563]], "relaxed_in": "r²SCAN", "starting_structure": "a calculated one from the Alexandria database"}, "values": {"filled_shells": {"Pd 4d": {"electrons_per_atom": 9.3, "centre_eV": -3.2, "lower_mark_eV": -4.9, "upper_mark_eV": -1.6}, "Sn 5s": {"electrons_per_atom": 1.4, "centre_eV": -7.98, "lower_mark_eV": -9.0, "upper_mark_eV": -1.7}, "Sn 5p": {"electrons_per_atom": 2.6, "centre_eV": -3.65, "lower_mark_eV": -5.4, "upper_mark_eV": -0.6}, "As 4s": {"electrons_per_atom": 1.7, "centre_eV": -11.66, "lower_mark_eV": -13.0, "upper_mark_eV": -5.9}, "As 4p": {"electrons_per_atom": 3.8, "centre_eV": -3.87, "lower_mark_eV": -5.9, "upper_mark_eV": -0.6}}, "states_at_the_fermi_level_per_eV_per_atom": 0.39, "mean_states_per_eV_per_atom_in_ranges_from_the_fermi_level": {"−1.5 to 0 eV": 0.53, "−0.3 to 0 eV": 0.47, "0 to 0.3 eV": 0.39, "0 to 1.5 eV": 0.34}, "shares_at_the_fermi_level_percent": {"Pd 4d": 39, "As 4p": 22, "Sn 5p": 17, "Sr 4d": 7, "As 4s": 3, "Sn 5s": 2, "the rest": 9}, "states_at_the_fermi_level_per_eV_per_atom_of_its_element": {"Sr 4d": 0.23, "Pd 4d": 0.3, "Sn 5s": 0.054, "Sn 5p": 0.54, "As 4s": 0.053, "As 4p": 0.34}}, "ground_state": {"method": "r²SCAN", "program": "our DFT code", "energy_above_hull_meV_per_atom": 51, "magnetic_order": "none"}, "notes_on_the_results": {"notes": ["Within 1.5 eV of the Fermi level the density of states, per eV and atom and averaged over about 0.1 eV, is highest (0.62) at −0.50 eV. Within 1.5 eV of the Fermi level it is lowest (0.28) at +1.15 eV."]}, "run_times": {"this_property": ["Our DFT code, r²SCAN single point with density of states, 2 runs (8 atoms, 320 k-points, 1,800-point k-mesh for the density of states): 14 s each on 16 vCPUs (AMD EPYC).", "Of these, the runs added for the analysis of the shells (methods run: r²SCAN) used 3.7 vCPU-minutes.", "Of these, the runs added for the analysis of the Fermi level (methods run: r²SCAN) used 3.7 vCPU-minutes.", "A calculation may also rest on runs that weren't added for it."]}}